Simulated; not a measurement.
{"series": "Responses to fields and strains: Hf0.5Zr0.5O2 with 2 X on cation sites, in a cell of 32 formula units, as a (001) film at +1% strain", "what_changes": "the element X", "about": "These values are gathered from the members' own records, and the series may have further members that aren't given here. A pair of members is compared in the methods that have both. The methods disagree on it if two put it in opposite orders, each by more than any stated margin, and it's otherwise too close to tell if one is within that margin. Signs are counted likewise. A percentage is null where the mean size is within the margin. Agreement between methods doesn't show that they're right.", "quantities": [{"quantity": "the polar phase's static permittivity normal to the film", "methods_and_checks": ["DFT, for one domain at 0 K, from structures that the learned potential PET-MAD proposed. Each functional has its own relaxations. Against measurements, the static permittivity of stress-free cells in r²SCAN+rVV10 had errors of −31 to +145% (8 values) in HfO2 and its alloys and −11 to +27% (6 values) in ZrO2 and its alloys."], "members": [{"member": "Si", "note": "No value in r²SCAN+rVV10. It distorted past our own limits for counting it as that phase, or changed its variant."}, {"member": "Ge", "r²SCAN+rVV10": 27.8, "r²SCAN": 29.7, "PBEsol": 28.6, "LDA": 26.3}, {"member": "Ce", "r²SCAN+rVV10": 26.3, "r²SCAN": 27.3, "PBEsol": 27.3, "LDA": 25.5}, {"member": "Ti", "r²SCAN+rVV10": 27.9, "r²SCAN": 28.8, "PBEsol": 28.8, "LDA": 26.2}], "agreement": {"margin": 0.3, "all methods": {"on_each_member's_sign": {"agree": 3, "disagree": 0}, "on_each_pair's_order": {"agree": 2, "disagree": 0, "too_close_to_tell": 1}}, "r²SCAN against r²SCAN+rVV10": {"on_each_member's_sign": {"agree": 3, "disagree": 0}, "on_each_pair's_order": {"agree": 2, "disagree": 0, "too_close_to_tell": 1}, "mean_difference": 1.27, "mean_absolute_difference_as_percent_of_the_mean_size": 4.6, "mean_absolute_difference_in_changes_between_members_as_percent_of_their_mean_size": 62.5}, "PBEsol against r²SCAN+rVV10": {"on_each_member's_sign": {"agree": 3, "disagree": 0}, "on_each_pair's_order": {"agree": 2, "disagree": 0, "too_close_to_tell": 1}, "mean_difference": 0.9, "mean_absolute_difference_as_percent_of_the_mean_size": 3.3, "mean_absolute_difference_in_changes_between_members_as_percent_of_their_mean_size": 12.5}, "LDA against r²SCAN+rVV10": {"on_each_member's_sign": {"agree": 3, "disagree": 0}, "on_each_pair's_order": {"agree": 2, "disagree": 0, "too_close_to_tell": 1}, "mean_difference": -1.33, "mean_absolute_difference_as_percent_of_the_mean_size": 4.9, "mean_absolute_difference_in_changes_between_members_as_percent_of_their_mean_size": 56.2}}}, {"quantity": "the polar phase's e33, in C/m²", "methods_and_checks": ["DFT, for one domain at 0 K, from structures that the learned potential PET-MAD proposed. Each functional has its own relaxations. Signs are for an axis along the polarisation, as counted from the fluorite structure. This quantity wasn't checked against measurements in HfO2 or ZrO2."], "members": [{"member": "Si", "note": "No value in r²SCAN+rVV10. It distorted past our own limits for counting it as that phase, or changed its variant."}, {"member": "Ge", "r²SCAN+rVV10": -2.06, "r²SCAN": -2.17, "PBEsol": -1.95, "LDA": -2.0}, {"member": "Ce", "r²SCAN+rVV10": -1.91, "r²SCAN": -1.78, "PBEsol": -1.81, "LDA": -1.96}, {"member": "Ti", "r²SCAN+rVV10": -2.2, "r²SCAN": -1.96, "PBEsol": -2.11, "LDA": -2.16}], "agreement": {"margin": 0.015, "all methods": {"on_each_member's_sign": {"agree": 3, "disagree": 0}, "on_each_pair's_order": {"agree": 2, "disagree": 1}}, "r²SCAN against r²SCAN+rVV10": {"on_each_member's_sign": {"agree": 3, "disagree": 0}, "on_each_pair's_order": {"agree": 2, "disagree": 1}, "mean_difference": 0.0867, "mean_absolute_difference_as_percent_of_the_mean_size": 7.8, "mean_absolute_difference_in_changes_between_members_as_percent_of_their_mean_size": 120.7}, "PBEsol against r²SCAN+rVV10": {"on_each_member's_sign": {"agree": 3, "disagree": 0}, "on_each_pair's_order": {"agree": 3, "disagree": 0}, "mean_difference": 0.1, "mean_absolute_difference_as_percent_of_the_mean_size": 4.9, "mean_absolute_difference_in_changes_between_members_as_percent_of_their_mean_size": 6.9}, "LDA against r²SCAN+rVV10": {"on_each_member's_sign": {"agree": 3, "disagree": 0}, "on_each_pair's_order": {"agree": 3, "disagree": 0}, "mean_difference": 0.0167, "mean_absolute_difference_as_percent_of_the_mean_size": 2.4, "mean_absolute_difference_in_changes_between_members_as_percent_of_their_mean_size": 37.9}}}, {"quantity": "the polar phase's d33 with its plane clamped, in pm/V", "methods_and_checks": ["DFT, for one domain at 0 K, from structures that the learned potential PET-MAD proposed. Each functional has its own relaxations. Signs are for an axis along the polarisation, as counted from the fluorite structure. This quantity wasn't checked against measurements in HfO2 or ZrO2."], "members": [{"member": "Si", "note": "No value in r²SCAN+rVV10. It distorted past our own limits for counting it as that phase, or changed its variant."}, {"member": "Ge", "note": "Its own record lists a doubt. The polar phase's softest strain has a modulus of 51 GPa in r²SCAN+rVV10, 34 GPa in r²SCAN, 49 GPa in PBEsol and 65 GPa in LDA, so the constants d that involve it are uncertain.", "r²SCAN+rVV10": -5.61, "r²SCAN": -6.12, "PBEsol": -5.54, "LDA": -5.39}, {"member": "Ce", "r²SCAN+rVV10": -5.29, "r²SCAN": -4.87, "PBEsol": -5.2, "LDA": -5.49}, {"member": "Ti", "r²SCAN+rVV10": -6.14, "r²SCAN": -5.36, "PBEsol": -6.17, "LDA": -6.01}], "agreement": {"margin": 0.05, "all methods": {"on_each_member's_sign": {"agree": 3, "disagree": 0}, "on_each_pair's_order": {"agree": 1, "disagree": 2}}, "r²SCAN against r²SCAN+rVV10": {"on_each_member's_sign": {"agree": 3, "disagree": 0}, "on_each_pair's_order": {"agree": 2, "disagree": 1}, "mean_difference": 0.23, "mean_absolute_difference_as_percent_of_the_mean_size": 10.0, "mean_absolute_difference_in_changes_between_members_as_percent_of_their_mean_size": 151.8}, "PBEsol against r²SCAN+rVV10": {"on_each_member's_sign": {"agree": 3, "disagree": 0}, "on_each_pair's_order": {"agree": 3, "disagree": 0}, "mean_difference": 0.0433, "mean_absolute_difference_as_percent_of_the_mean_size": 1.1, "mean_absolute_difference_in_changes_between_members_as_percent_of_their_mean_size": 14.1}, "LDA against r²SCAN+rVV10": {"on_each_member's_sign": {"agree": 3, "disagree": 0}, "on_each_pair's_order": {"agree": 2, "disagree": 1}, "mean_difference": 0.05, "mean_absolute_difference_as_percent_of_the_mean_size": 3.2, "mean_absolute_difference_in_changes_between_members_as_percent_of_their_mean_size": 49.4}}}, {"quantity": "the tetragonal phase's static permittivity normal to the film, with its fourfold axis in the film's plane", "methods_and_checks": ["DFT, for one domain at 0 K, from structures that the learned potential PET-MAD proposed. Each functional has its own relaxations. Against measurements, the static permittivity of stress-free cells in r²SCAN+rVV10 had errors of −31 to +145% (8 values) in HfO2 and its alloys and −11 to +27% (6 values) in ZrO2 and its alloys."], "members": [{"member": "Si", "note": "In every method the tetragonal cell has distorted with the cell's own period, and only 30 to 47% of the Hf and Zr that could have eight bonds keep them. That can halve its permittivity. The tetragonal phase's ions don't respond linearly to fields of ±1 MV/cm in r²SCAN+rVV10, so its linear values may hold only for much smaller ones.", "r²SCAN+rVV10": 36.3, "r²SCAN": 31.5, "PBEsol": 33.4, "LDA": 52.9}, {"member": "Ge", "note": "In every method the tetragonal cell has distorted with the cell's own period, and only 27 to 47% of the Hf and Zr that could have eight bonds keep them. That can halve its permittivity.", "r²SCAN+rVV10": 39.8, "r²SCAN": 34.3, "PBEsol": 32.3, "LDA": 36.3}, {"member": "Ti", "note": "In every method the tetragonal cell has distorted with the cell's own period, and only 43 to 53% of the Hf and Zr that could have eight bonds keep them. That can halve its permittivity.", "r²SCAN+rVV10": 43.9, "LDA": 42.2}], "agreement": {"margin": 0.4, "all methods": {"on_each_member's_sign": {"agree": 3, "disagree": 0}, "on_each_pair's_order": {"agree": 1, "disagree": 2}}, "LDA against r²SCAN+rVV10": {"on_each_member's_sign": {"agree": 3, "disagree": 0}, "on_each_pair's_order": {"agree": 1, "disagree": 2}, "mean_difference": 3.8, "mean_absolute_difference_as_percent_of_the_mean_size": 18.2, "mean_absolute_difference_in_changes_between_members_as_percent_of_their_mean_size": 264.5}, "r²SCAN against r²SCAN+rVV10": {"on_each_member's_sign": {"agree": 2, "disagree": 0}, "on_each_pair's_order": {"agree": 1, "disagree": 0}, "mean_difference": -5.15, "mean_absolute_difference_as_percent_of_the_mean_size": 13.5, "mean_absolute_difference_in_changes_between_members_as_percent_of_their_mean_size": 20.0}, "PBEsol against r²SCAN+rVV10": {"on_each_member's_sign": {"agree": 2, "disagree": 0}, "on_each_pair's_order": {"agree": 0, "disagree": 1}, "mean_difference": -5.2, "mean_absolute_difference_as_percent_of_the_mean_size": 13.7, "mean_absolute_difference_in_changes_between_members_as_percent_of_their_mean_size": 131.4}}}, {"quantity": "the monoclinic phase's static permittivity normal to the film, with its long axis (when stress-free) in the film's plane and its twofold axis in the film's plane", "methods_and_checks": ["DFT, for one domain at 0 K, from structures that the learned potential PET-MAD proposed. Each functional has its own relaxations. Against measurements, the static permittivity of stress-free cells in r²SCAN+rVV10 had errors of −31 to +145% (8 values) in HfO2 and its alloys and −11 to +27% (6 values) in ZrO2 and its alloys."], "members": [{"member": "Si", "r²SCAN+rVV10": 20.4, "r²SCAN": 20.8, "PBEsol": 21.3, "LDA": 20.4}, {"member": "Ge", "r²SCAN+rVV10": 21.4, "r²SCAN": 21.9, "PBEsol": 22.3, "LDA": 21.1}], "agreement": {"margin": 0.2, "all methods": {"on_each_member's_sign": {"agree": 2, "disagree": 0}, "on_each_pair's_order": {"agree": 1, "disagree": 0}}, "r²SCAN against r²SCAN+rVV10": {"on_each_member's_sign": {"agree": 2, "disagree": 0}, "on_each_pair's_order": {"agree": 1, "disagree": 0}, "mean_difference": 0.45, "mean_absolute_difference_as_percent_of_the_mean_size": 2.2, "mean_absolute_difference_in_changes_between_members_as_percent_of_their_mean_size": 10.0}, "PBEsol against r²SCAN+rVV10": {"on_each_member's_sign": {"agree": 2, "disagree": 0}, "on_each_pair's_order": {"agree": 1, "disagree": 0}, "mean_difference": 0.9, "mean_absolute_difference_as_percent_of_the_mean_size": 4.3, "mean_absolute_difference_in_changes_between_members_as_percent_of_their_mean_size": 0.0}, "LDA against r²SCAN+rVV10": {"on_each_member's_sign": {"agree": 2, "disagree": 0}, "on_each_pair's_order": {"agree": 1, "disagree": 0}, "mean_difference": -0.15, "mean_absolute_difference_as_percent_of_the_mean_size": 0.7, "mean_absolute_difference_in_changes_between_members_as_percent_of_their_mean_size": 30.0}}}, {"quantity": "the monoclinic phase's static permittivity normal to the film, with its long axis (when stress-free) along the film's normal and its twofold axis in the film's plane", "methods_and_checks": ["DFT, for one domain at 0 K, from structures that the learned potential PET-MAD proposed. Each functional has its own relaxations. Against measurements, the static permittivity of stress-free cells in r²SCAN+rVV10 had errors of −31 to +145% (8 values) in HfO2 and its alloys and −11 to +27% (6 values) in ZrO2 and its alloys."], "members": [{"member": "Ce", "r²SCAN+rVV10": 16.7, "r²SCAN": 17.2, "PBEsol": 17.5, "LDA": 16.5}, {"member": "Ti", "r²SCAN+rVV10": 16.6, "r²SCAN": 17.2, "PBEsol": 17.3, "LDA": 16.3}], "agreement": {"margin": 0.2, "all methods": {"on_each_member's_sign": {"agree": 2, "disagree": 0}, "on_each_pair's_order": {"agree": 0, "disagree": 0, "too_close_to_tell": 1}}, "r²SCAN against r²SCAN+rVV10": {"on_each_member's_sign": {"agree": 2, "disagree": 0}, "on_each_pair's_order": {"agree": 0, "disagree": 0, "too_close_to_tell": 1}, "mean_difference": 0.55, "mean_absolute_difference_as_percent_of_the_mean_size": 3.3, "mean_absolute_difference_in_changes_between_members_as_percent_of_their_mean_size": null}, "PBEsol against r²SCAN+rVV10": {"on_each_member's_sign": {"agree": 2, "disagree": 0}, "on_each_pair's_order": {"agree": 0, "disagree": 0, "too_close_to_tell": 1}, "mean_difference": 0.75, "mean_absolute_difference_as_percent_of_the_mean_size": 4.5, "mean_absolute_difference_in_changes_between_members_as_percent_of_their_mean_size": null}, "LDA against r²SCAN+rVV10": {"on_each_member's_sign": {"agree": 2, "disagree": 0}, "on_each_pair's_order": {"agree": 0, "disagree": 0, "too_close_to_tell": 1}, "mean_difference": -0.25, "mean_absolute_difference_as_percent_of_the_mean_size": 1.5, "mean_absolute_difference_in_changes_between_members_as_percent_of_their_mean_size": null}}}]}